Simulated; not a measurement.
{"formula": "SrHo2CuO5", "space_group": "Pnma", "property": "phonon spectrum", "method": {"name": "harmonic phonons by finite displacements in r²SCAN", "program": "Our DFT code for the forces and phonopy 4.13 for the interpolation, with our own scripts for the force constants and sums", "known_error": "In our tests of r²SCAN, 11 of 136 crystals with a measured structure had an imaginary mode, and in 7 crystals whose lowest mode was at 20i to 73i cm⁻¹, VASP's lay within 9 cm⁻¹ of it."}, "notes": ["The force constants are from frozen waves at 8 distinct wavevectors, on a superlattice that is at least 11 Å across.", "Its magnetic state has less symmetry than its space group, as has any distortion that comes with it, which can split modes, and where it makes two kinds of one named point, the softer is listed.", "The LO–TO splitting is from Born charges and ε∞ found by perturbation theory in our DFT code with PBEsol+U, on the crystal as relaxed in PBEsol+U, with a U of 7 eV on Cu, so the longitudinal modes and the highest frequency are less sure than the rest.", "The optical frequencies at Γ are without the shift of the longitudinal modes.", "The zone's boundary is listed only where a wave doubles the cell.", "The dispersion's lines are in the reciprocal axes of the conventional cell, and run from Γ up to the wave that doubles the primitive cell. A point with * is interpolated, which is least sure for the lowest branches, and can make a real mode imaginary. At ζ = 0 the longitudinal modes have their shift for that direction. The moments make some equivalent directions unlike. Each line is only one of those, and its indices don't say which. Only the lowest and the highest modes are listed, and … stands for the rest.", "A negative frequency is an imaginary one.", "Wavevectors q are in the reciprocal axes of the conventional cell.", "Our tests of these vibrations against measurement had no crystal with a partly filled 4f shell in the core.", "The remaining notes are on the crystal's structure and ground state.", "Ho is calculated as trivalent, with its 4f electrons held in the core, so their moment and levels are left out. Its PAW file is pslibrary's, regenerated with an added f projector that was set by agreement with VASP.", "r²SCAN can choose the wrong magnetic order, or give one to a crystal that really has none."], "caution": "Some of these results are doubtful; see the notes after them.", "structure": {"cell": {"a": 11.938, "b": 5.574, "c": 7.05}, "sites": [["Sr", "4c", 0.0888, 0.25, 0.0789], ["Ho", "4c", 0.2126, 0.25, 0.615], ["Ho", "4c", 0.4264, 0.25, 0.8955], ["Cu", "4c", 0.3377, 0.25, 0.2816], ["O", "4c", 0.4045, 0.25, 0.5746], ["O", "8d", 0.0665, 0.5075, 0.6665], ["O", "8d", 0.2245, 0.0056, 0.351]], "relaxed_in": "r²SCAN", "starting_structure": "a measured one from the Crystallography Open Database"}, "values": {"has_imaginary_modes": true, "most_imaginary_frequency_cm-1": -68, "most_imaginary_at": "Γ", "highest_frequency_cm-1": 650, "optical_frequencies_at_gamma_cm-1": [-68, -29, 29, 36, 57, 62, 68, 72, 75, 75, 80, 84, 86, 100, 101, 101, 111, 112, 115, 117, 120, 126, 130, 136, 141, 142, 142, 143, 151, 152, 159, 159, 162, 167, 170, 170, 182, 188, 192, 195, 199, 199, 203, 203, 225, 232, 241, 245, 245, 246, 249, 251, 253, 254, 266, 270, 275, 278, 286, 300, 305, 306, 315, 324, 328, 329, 333, 350, 366, 390, 394, 395, 396, 400, 409, 413, 419, 421, 421, 422, 424, 432, 438, 442, 450, 451, 453, 468, 479, 483, 495, 504, 515, 520, 528, 540, 548, 570, 586, 591, 610, 630, 637, 638, 646], "highest_longitudinal_frequency_at_gamma_cm-1": 650, "frequencies_at_zone_boundary_cm-1": {"q = (1/2, 0, 0)": [-53, -53, 30, 30, 40, 40, 43, 43, 64, 64, 77, 77, 78, 78, 82, 82, 99, 99, 104, 104, 107, 107, 116, 116, 126, 126, 135, 135, 143, 143, 143, 143, 163, 163, 164, 164, 169, 169, 186, 186, 191, 191, 194, 194, 202, 202, 215, 215, 237, 237, 242, 242, 246, 246, 251, 251, 266, 266, 269, 269, 286, 286, 310, 310, 316, 316, 325, 325, 343, 343, 349, 349, 396, 396, 403, 403, 407, 407, 414, 414, 420, 420, 428, 428, 440, 440, 450, 450, 463, 463, 472, 472, 498, 498, 506, 506, 532, 532, 569, 569, 574, 574, 609, 609, 634, 634, 645, 645], "q = (0, 0, 1/2)": [-43, -43, 18, 18, 61, 61, 65, 65, 71, 71, 79, 79, 86, 86, 91, 91, 99, 99, 100, 100, 108, 108, 117, 117, 126, 126, 131, 131, 135, 135, 143, 143, 149, 149, 160, 160, 171, 171, 179, 179, 187, 187, 196, 196, 196, 196, 222, 222, 237, 237, 244, 244, 245, 245, 249, 249, 263, 263, 285, 285, 296, 296, 303, 303, 312, 312, 330, 330, 335, 335, 381, 381, 396, 396, 406, 406, 410, 410, 411, 411, 416, 416, 424, 424, 432, 432, 439, 439, 465, 465, 486, 486, 496, 496, 523, 523, 533, 533, 559, 559, 572, 572, 600, 600, 631, 631, 645, 645], "q = (1/2, 0, 1/2)": [-31, -31, -20, -20, 58, 58, 64, 64, 71, 71, 77, 77, 83, 83, 88, 88, 101, 101, 103, 103, 118, 118, 122, 122, 131, 131, 132, 132, 133, 133, 138, 138, 148, 148, 149, 149, 175, 175, 175, 175, 187, 187, 196, 196, 197, 197, 220, 220, 237, 237, 242, 242, 248, 248, 249, 249, 272, 272, 272, 272, 302, 302, 303, 303, 319, 319, 329, 329, 333, 333, 367, 367, 405, 405, 405, 405, 412, 412, 413, 413, 415, 415, 425, 425, 427, 427, 437, 437, 465, 465, 478, 478, 500, 500, 528, 528, 531, 531, 560, 560, 586, 586, 590, 590, 633, 633, 643, 643], "q = (0, 1/2, 1/2)": [53, 53, 60, 60, 76, 76, 77, 78, 81, 81, 85, 85, 96, 96, 106, 106, 113, 113, 115, 115, 118, 118, 121, 121, 143, 143, 150, 150, 157, 157, 160, 160, 162, 162, 165, 166, 171, 171, 191, 191, 192, 192, 199, 199, 203, 203, 212, 212, 235, 235, 240, 240, 244, 244, 244, 245, 290, 290, 295, 295, 299, 299, 318, 318, 342, 342, 342, 342, 360, 360, 377, 377, 392, 392, 392, 393, 404, 404, 409, 409, 413, 413, 426, 426, 440, 440, 455, 455, 457, 457, 491, 491, 494, 494, 515, 515, 547, 547, 559, 559, 571, 571, 602, 602, 602, 603, 623, 623], "q = (0, 1/2, 0)": [53, 53, 58, 58, 64, 64, 72, 72, 78, 78, 87, 87, 95, 95, 102, 102, 114, 114, 120, 120, 121, 121, 130, 130, 137, 137, 148, 148, 151, 151, 161, 161, 162, 162, 170, 170, 173, 173, 186, 186, 190, 190, 203, 203, 208, 208, 221, 221, 231, 231, 235, 235, 248, 248, 261, 261, 283, 283, 290, 290, 295, 295, 301, 301, 322, 322, 341, 341, 352, 352, 371, 371, 403, 403, 406, 406, 414, 414, 418, 418, 424, 424, 426, 426, 442, 442, 444, 444, 472, 472, 481, 481, 513, 513, 517, 517, 536, 536, 549, 549, 575, 575, 589, 589, 607, 607, 629, 629], "q = (1/2, 1/2, 0)": [55, 55, 55, 55, 68, 68, 68, 68, 83, 83, 83, 83, 96, 96, 96, 96, 117, 117, 117, 117, 134, 134, 134, 134, 141, 141, 141, 141, 150, 150, 150, 150, 166, 166, 166, 166, 185, 185, 185, 185, 192, 192, 192, 192, 215, 215, 215, 215, 232, 232, 232, 232, 255, 255, 255, 255, 288, 288, 288, 288, 299, 299, 299, 299, 330, 330, 330, 330, 365, 365, 365, 365, 405, 405, 405, 405, 413, 413, 413, 413, 428, 428, 428, 428, 443, 443, 443, 443, 479, 479, 479, 479, 510, 510, 510, 510, 538, 538, 538, 538, 591, 591, 591, 591, 615, 615, 616, 616], "q = (1/2, 1/2, 1/2)": [58, 58, 58, 58, 75, 75, 75, 75, 86, 86, 86, 86, 94, 94, 94, 94, 116, 116, 116, 116, 125, 125, 125, 125, 142, 142, 142, 142, 158, 158, 159, 159, 163, 163, 163, 163, 183, 183, 183, 183, 198, 198, 198, 198, 205, 205, 205, 205, 233, 233, 233, 233, 247, 247, 247, 247, 294, 294, 294, 294, 307, 307, 307, 307, 342, 342, 343, 343, 372, 372, 372, 372, 389, 389, 389, 389, 406, 406, 406, 406, 420, 420, 420, 420, 449, 449, 450, 450, 476, 476, 476, 476, 500, 500, 500, 500, 549, 549, 549, 549, 593, 593, 594, 594, 612, 612, 612, 612]}, "dispersion_cm-1": {"(ζ, 0, 0)": {"ζ = 0": [-68, -29, 0, 0, 0, 29, 36, 57, 62, 71, 72, 75, 75, 80, 84, 86, 100, "…", 610, 630, 637, 638, 650], "ζ = 1/4*": [-64, -37, 15, 23, 32, 35, 39, 56, 56, 63, 68, 76, 80, 80, 82, "…", 610, 631, 636, 640, 648], "ζ = 1/2": [-52, -52, 30, 30, 40, 40, 43, 43, 64, 64, 77, 77, 78, 78, 82, 82, 99, 99, 104, 104, 107, 107, 116, 116, 126, 126, 135, 135, 143, 143, "…", 569, 569, 574, 574, 609, 609, 634, 634, 645, 645]}, "(0, ζ, 0)": {"ζ = 0": [-67, -29, 0, 0, 0, 29, 36, 57, 62, 68, 72, 75, 80, 84, 86, 100, 101, "…", 610, 630, 637, 638, 646], "ζ = 1/4*": [39, 40, 48, 54, 56, 57, 65, 66, 75, 79, 80, 96, 98, 99, 100, "…", 606, 611, 622, 630, 641], "ζ = 1/2": [53, 53, 58, 58, 64, 64, 72, 72, 78, 78, 87, 87, 95, 95, 102, 102, 114, 114, 120, 120, 121, 121, 130, 130, 137, 137, 148, 148, 151, 151, "…", 549, 549, 575, 575, 589, 589, 607, 607, 629, 629]}, "(0, 0, ζ)": {"ζ = 0": [-68, -29, 0, 0, 0, 29, 36, 57, 62, 68, 72, 75, 75, 84, 86, 100, 101, "…", 610, 630, 637, 641, 646], "ζ = 1/4*": [-61, -25, -19, 34, 39, 39, 57, 59, 62, 72, 74, 74, 86, 88, 88, "…", 607, 630, 634, 643, 645], "ζ = 1/2": [-43, -43, 18, 18, 61, 61, 65, 65, 71, 71, 79, 79, 86, 86, 91, 91, 99, 99, 101, 101, 108, 108, 117, 117, 126, 126, 131, 131, 135, 135, "…", 559, 559, 572, 572, 600, 600, 631, 631, 645, 645]}}, "density_of_states": {"bin_width_cm-1": 40, "percent_of_modes": [1, 8, 11, 11, 9, 7, 6, 7, 5, 4, 10, 6, 4, 3, 4, 4, 1], "percent_imaginary": 0.5}, "mean_frequency_cm-1": null, "zero_point_energy_meV_per_atom": null, "vibrational_entropy_J_per_K_mol_atoms": null, "isochoric_heat_capacity_J_per_K_mol_atoms": null}, "ground_state": {"method": "r²SCAN", "program": "our DFT code", "energy_above_hull_meV_per_atom": 28, "magnetic_order_without_4f_moments": "antiferromagnetic"}, "notes_on_the_results": {"notes": ["There are imaginary modes at 4 of the 8 wavevectors that were calculated. The lowest calculated mode is 68i cm⁻¹ at Γ. It has 93% of its kinetic energy on O. O moves furthest. So the crystal would distort at 0 K, unless zero-point motion prevents it. Heat can make such a structure stable, which harmonic phonons can't show.", "The sums over the modes don't count as values, since they need every mode to be real. With every imaginary mode, which is 0.5% of all, taken as a real one of the same size, the sums over the zone give a mean frequency of 285 cm⁻¹, a zero-point energy of 53.1 meV per atom, and at 298 K an entropy of 24.8 and a heat capacity of 20.7 J/(K·mol of atoms).", "The forces are those of its calculated antiferromagnetic order at 0 K.", "The remaining notes are on the crystal's structure and ground state.", "Without a U, the gap in r²SCAN of a compound with moments on an open d shell can be several times too narrow."]}, "run_times": {"this_property": ["Our DFT code, r²SCAN single point, 248 runs (spin-polarised): from 74 s (72 atoms, 32 k-points) to 17 min (144 atoms, 16 k-points) on 16 vCPUs, summing to 28 h.", "Our DFT code, PBEsol+U single point, 3 runs (72 atoms, spin-polarised): from 2.6 min (16 k-points) to 5.4 min (48 k-points) on 16 vCPUs (Intel Xeon), summing to 11 min.", "Our DFT code, PBEsol+U search for the lowest filling of the orbitals (72 atoms, 4 k-points, spin-polarised, light settings): 81 s on 4 vCPUs (Intel Xeon).", "Our DFT code, PBEsol+U relaxation (72 atoms, 16 k-points, spin-polarised, 8 steps): 20 min on 16 vCPUs (Intel Xeon).", "Our DFT code, PBEsol+U single point with band energies, 2 runs (72 atoms, 48 k-points, spin-polarised): 5.4 min (bands at 48 k-points) and 8.1 min (bands at 55 k-points) on 32 vCPUs (Intel Xeon).", "Our DFT code, PBEsol+U single point with band energies (72 atoms, 48 k-points, bands at 46 k-points, spin-polarised): 11 min on 16 vCPUs (Intel Xeon).", "Our DFT code, PBEsol+U DFPT permittivity and Born charges with their ground state (72 atoms, 16 k-points, 128-point k-mesh for the field's response in a reduced basis, spin-polarised): 43 min on 32 vCPUs (Intel Xeon).", "phonopy, phonon spectrum and thermal properties from given force constants (36 atoms): 33 s on 4 vCPUs (Intel Xeon).", "phonopy, phonon density of states from given force constants (36 atoms): 7 s on 4 vCPUs (Intel Xeon).", "phonopy, phonon dispersion from given force constants (36 atoms): 2 s on 4 vCPUs (Intel Xeon).", "Together these used 494 vCPU-hours."]}}